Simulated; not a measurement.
{"formula": "Mg30CdZnO32", "space_group": "P4/mmm", "property": "electronic permittivity and Born charges", "method": {"name": "HSE06 perturbation theory, with the ions held, on the structure from r²SCAN", "program": "dft", "known_error": "In our tests of HSE06 on 19 crystals without moments, the electronic permittivity was typically 2% from the measured one, and at worst 35% too low."}, "notes": ["The indices and the reflectance, at normal incidence, hold well below the gap and above the vibrations, and the polarisability is by Clausius and Mossotti's relation. A single permittivity is a mean over directions, and the single index and the reflectance follow from the mean electronic permittivity. The principal indices are listed lowest first, and the birefringence is their spread.", "Tensors have x along a and y in the plane of a and b, and a Born tensor is that of the atom at its site's listed position, with a row for each direction of the field. An element's sites are numbered in the structure's order.", "The structure's stability wasn't tested in HSE06.", "The remaining notes are on the crystal's structure and ground state.", "The gap in r²SCAN is typically 20 to 30% too narrow, by our tests."], "caution": "Some of these results are doubtful; see the notes after them.", "structure": {"cell": {"a": 8.461, "c": 8.45}, "sites": [["Mg", "1a", 0, 0, 0], ["Mg", "1b", 0, 0, 0.5], ["Mg", "2e", 0, 0.5, 0.5], ["Mg", "2f", 0, 0.5, 0], ["Mg", "4j", 0.2477, 0.2477, 0], ["Mg", "4k", 0.2499, 0.2499, 0.5], ["Mg", "8s", 0.2498, 0, 0.2503], ["Mg", "8t", 0.2473, 0.5, 0.2526], ["Cd", "1c", 0.5, 0.5, 0], ["Zn", "1d", 0.5, 0.5, 0.5], ["O", "2g", 0, 0, 0.2503], ["O", "2h", 0.5, 0.5, 0.2629], ["O", "4i", 0, 0.5, 0.2514], ["O", "4l", 0.2481, 0, 0], ["O", "4m", 0.2491, 0, 0.5], ["O", "4n", 0.2368, 0.5, 0], ["O", "4o", 0.2441, 0.5, 0.5], ["O", "8r", 0.2505, 0.2505, 0.2498]], "relaxed_in": "r²SCAN", "starting_structure": "a calculated one from the Materials Project"}, "values": {"electronic_permittivity": 3.07, "refractive_index": 1.75, "principal_refractive_indices": [1.751, 1.751, 1.756], "birefringence": 0.005, "reflectance_below_the_gap": 0.075, "electronic_polarisability_Å3_per_formula_unit": 59.0, "electronic_permittivity_tensor": [[3.06, 0, 0], [0, 3.06, 0], [0, 0, 3.08]], "born_charges_e": [{"site": "Mg1", "mean": 1.99, "tensor": [[2.0, 0, 0], [0, 2.0, 0], [0, 0, 1.99]]}, {"site": "Mg2", "mean": 2.0, "tensor": [[2.0, 0, 0], [0, 2.0, 0], [0, 0, 1.99]]}, {"site": "Mg3", "mean": 2.02, "tensor": [[2.1, 0, 0], [0, 1.98, 0], [0, 0, 1.98]]}, {"site": "Mg4", "mean": 2.03, "tensor": [[2.13, 0, 0], [0, 1.98, 0], [0, 0, 1.98]]}, {"site": "Mg5", "mean": 2.0, "tensor": [[2.01, 0.06, 0], [0.06, 2.01, 0], [0, 0, 1.98]]}, {"site": "Mg6", "mean": 2.01, "tensor": [[2.01, 0.05, 0], [0.05, 2.01, 0], [0, 0, 2.01]]}, {"site": "Mg7", "mean": 2.02, "tensor": [[2.01, 0, 0], [0, 2.04, 0], [0, 0, 2.01]]}, {"site": "Mg8", "mean": 2.0, "tensor": [[2.02, 0, -0.01], [0, 1.96, 0], [-0.01, 0, 2.02]]}, {"site": "Cd", "mean": 2.2, "tensor": [[2.15, 0, 0], [0, 2.15, 0], [0, 0, 2.28]]}, {"site": "Zn", "mean": 2.24, "tensor": [[2.17, 0, 0], [0, 2.17, 0], [0, 0, 2.38]]}, {"site": "O1", "mean": -2.01, "tensor": [[-2.02, 0, 0], [0, -2.02, 0], [0, 0, -2.0]]}, {"site": "O2", "mean": -2.06, "tensor": [[-1.88, 0, 0], [0, -1.88, 0], [0, 0, -2.44]]}, {"site": "O3", "mean": -2.02, "tensor": [[-2.08, 0, 0], [0, -1.98, 0], [0, 0, -2.01]]}, {"site": "O4", "mean": -2.01, "tensor": [[-2.0, 0, 0], [0, -2.05, 0], [0, 0, -1.99]]}, {"site": "O5", "mean": -2.02, "tensor": [[-2.01, 0, 0], [0, -2.05, 0], [0, 0, -2.0]]}, {"site": "O6", "mean": -2.04, "tensor": [[-2.22, 0, 0], [0, -1.93, 0], [0, 0, -1.97]]}, {"site": "O7", "mean": -2.05, "tensor": [[-2.22, 0, 0], [0, -1.93, 0], [0, 0, -2.0]]}, {"site": "O8", "mean": -2.0, "tensor": [[-2.0, -0.03, 0.01], [-0.03, -2.0, 0.01], [0, 0, -2.0]]}]}, "ground_state": {"method": "r²SCAN", "program": "dft", "energy_above_hull_meV_per_atom": 17, "magnetic_order": "none"}, "notes_on_the_results": {"notes": ["Those differ slightly, which adds to the error of any difference between the runs, and can by itself fail a check.", "The field's k-mesh was a little too coarse. So HSE06's response is corrected by two thirds of the change that r²SCAN shows from that mesh to a converged one, since HSE06's electronic permittivity changed by about that share in our tests. Uncorrected, the mean electronic permittivity is 3.05."]}, "run_times": {"this_property": ["HSE06 single point (64 atoms, 4 k-points): 16 s on 16 vCPUs (AMD EPYC).", "HSE06 DFPT permittivity and Born charges with their ground state (64 atoms, 4 k-points): 23 min on 16 vCPUs (AMD EPYC).", "r²SCAN DFPT permittivity and Born charges with their ground state (64 atoms, 4 k-points): 2.2 min on 16 vCPUs (AMD EPYC).", "r²SCAN DFPT permittivity and Born charges with their ground state (64 atoms, 3×3×3 k-mesh, further k-points of its own for the field's response): 43 s on 16 vCPUs (AMD EPYC).", "Together these used 7.0 vCPU-hours."]}}